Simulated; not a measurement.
{"formula": "YGa2", "space_group": "P6/mmm", "property": "optical response and colour of a metal", "method": {"name": "r²SCAN", "program": "dft", "known_error": "In our tests on 21 metals, its reflectance near 633 nm missed the measured one by 4 percentage points in the median, but by 19 to 28 in copper, TiN and AuAl₂, and in an earlier test by 38 in VN."}, "notes": ["The spectrum is that of independent particles, without local fields or spin–orbit coupling. The free electrons' damping isn't calculated, but taken as 0.1 eV. The transitions between bands are smeared by 0.1 eV, and their lifetimes, which would smooth peaks and dips, are left out.", "A reflectance is a flat surface's at normal incidence, and the colour is that of its mirror reflection in daylight. They and ε are means over polarisations. The film is free-standing and has that mean ε, and the sunlight is AM1.5G. The sphere is far smaller than the wavelength, and a value for a range is a mean over photon energy. The dip is the lowest clear local minimum from 390 to 750 nm, and its place is only rough.", "The lowest plasmon is taken as the first energy at which ε₁ rises through zero with an ε₂ under 2, or under 5 if that zero is sharp. The strongest peak of energy loss can lie far higher. Over 8 eV ε₁ often grazes zero, so the plasmon can be many eV wide, and another zero could have counted. Its energy hasn't been tested against measurement."], "caution": "The crystal's structure or ground state is in some doubt; see the notes after the results.", "values": {"unscreened_plasma_energy_of_free_electrons_eV": 4.77, "least_unscreened_plasma_energy_over_polarisations_eV": 4.18, "polarisation_of_plasmon_and_onset": "across c", "lowest_plasmon_eV": 14.08, "interband_onset_eV": null, "reflectance_percent": {"450 nm": 43, "550 nm": 47, "633 nm": 48, "650 nm": 50}, "permittivity_at_633_nm": {"ε1": 6.7, "ε2": 14}, "dip_in_reflectance": {"wavelength_nm": 430, "reflectance_percent": 42}, "interband_ε2": {"0.5 eV": 8.8, "0.75 eV": 9.2, "1 eV": 7.8, "1.25 eV": 11, "1.5 eV": 17, "2 eV": 14, "3 eV": 14, "5 eV": 9.8}, "colour_CIELAB": {"L*": 74, "a*": -2, "b*": 4, "C*": 4}, "sunlight_absorbed_by_an_opaque_piece_percent": 50, "daylight_through_a_10_nm_film_percent": 26, "width_of_hyperbolic_range_eV": 0.0, "absorption_of_a_small_sphere_in_water_um2_per_um3": {"400 to 700 nm": 14, "700 to 1350 nm": 6.9}, "mean_interband_ε2_from_800_to_2500_nm": 11}, "structure": {"cell": {"a": 4.176, "c": 4.135}, "sites": [["Y", "1a", 0, 0, 0], ["Ga", "2d", "1/3", "2/3", 0.5]], "relaxed_in": "r²SCAN", "starting_structure": "a measured one from the Crystallography Open Database"}, "ground_state": {"method": "r²SCAN", "program": "dft", "energy_above_hull_meV_per_atom": 0, "magnetic_order": "none"}, "notes_on_the_results": {"notes": ["The free electrons' plasma energy is 4.77 eV (5.0 across c and 4.2 along c). The plasmon is given for light polarised across c, where the crystal conducts best. That polarisation's ε₁ first rises through zero at 1.01 eV, but with an ε₂ of 9.1 that is too damped to count as a plasmon. The lowest zero that is sharp, or has little loss, is the plasmon at 14.08 eV.", "Up to 8 eV, the mean ε₂ of the transitions between bands has local peaks of 23 at 1.7 eV, 18 at 2.2 eV and 18 at 3.6 eV. For light polarised across c, the ε₂ of the transitions between bands is already over 1 at 0.3 eV, the lowest energy that is looked at, so no onset is given. A clear window, in which it stays under 1 just above the plasmon, is looked for only where the plasmon lies under 5 eV.", "At 633 nm, by axis, ε is −1.1 + 14i across c and 22 + 13i along c. Depending on the polarisation, it reflects 49% across c and 47% along c, a contrast of 3 points by the unrounded values.", "Between 0.5 and 5 eV, a small sphere of it in water absorbs with its most prominent peak at 0.98 eV, where its cross-section for each volume is 10 μm² per μm³ and ε is −1.9 + 9.2i for the polarisation that absorbs most. By 5 eV that cross-section has risen further, to 54. The sphere's plasmon needs ε₁ near −3.5 and a small ε₂.", "From 5.54 eV to 6.54 eV, ε₁ is negative for one polarisation and positive for another, and that is the widest of several such stretches. But to count as hyperbolic it has to be larger in size than ε₂ in both, and no such range is 0.05 eV wide. Within that stretch it comes nearest at 6.32 eV, where ε is −5.5 + 6.0i across c and 2.1 + 9.0i along c.", "The remaining notes are on the crystal's structure and ground state.", "Learned potentials relaxed some other structures of this formula and put them higher, and DFT didn't calculate them, so one may still be lower."]}, "run_times": {"this_property": ["r²SCAN single point with independent-particle optics (3 atoms, 11×11×11 k-mesh, 24 empty bands): 6.8 min on 4 vCPUs (Intel Xeon)."]}}